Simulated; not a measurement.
{"film": "amorphous Ga–Zn oxide (Ga:Zn = 1:1)", "defect": "one added H", "method": "Plane-wave PAW DFT in VASP 6.6.1, with the potentials In_d, Ga_d_GW, Zn, O and H, at 450 eV, in a periodic amorphous cell of about 72 metal atoms, made self-consistent at the one k-point (¼, ¼, ¼). Each run begins with a rough one in PBEsol, which in a charged cell gives a BRMIX warning, as it starts from neutral atoms. Every run is a single point at a structure that r²SCAN relaxed in our DFT code, in a cell that a learned potential had quenched. A defect's structure is a minimum from a search about one site. It needn't be the lowest there, nor its charge the stable one. The cell has one defect for about 100 O, and a uniform background cancels any charge. Its O are matched to the perfect film's by the least movement, which also names any vacant site, and a distance from the defect is from the nearest of that site and its H. r²SCAN and LAK are meta-GGAs, and HSE06 is a screened hybrid. A quadrupole coupling, as NMR sees it, is C_Q = eQV_zz/h, where V_zz is the largest principal value in size of the electric field gradient at the nucleus, with the atoms at rest and no spin. η is that tensor's asymmetry, from 0 to 1, and near 1 the sign of C_Q means little. Q is 2.85783 for ²H, −25.58 for ¹⁷O, 772 for ¹¹⁵In, 107 for ⁷¹Ga and 122 for ⁶⁷Zn, in mb (Pyykkö, Mol. Phys. 116, 1328, 2018), the last good to 8%. The cores are frozen, so their polarisation is left out. The atoms described are any H, any hydroxyl's O, the nearest metal to any H on metal and, where electrons are trapped, the nearby metal or pair of metals whose spheres gain most s electrons in r²SCAN. Beside an H, those must also match the metals that hold the electrons in our DFT code. If that leaves no O or no metal, the most changed one is added, which is that within 4 Å whose 1s level the defect moves most, up or down. In, Ga and Zn count as bonded to O within 2.65, 2.35 and 2.5 Å, and to H within 2.45, 2.2 and 2.25, and H to O within 1.3.", "film's_making": "The film is modelled by 8 cubic, periodic and stoichiometric cells of 162 atoms, with no surface and no hydrogen of their own. A learned potential cooled each from a melt, at 10 K/ps from 1,900 to 700 K, at no pressure. r²SCAN relaxed the cells to zero pressure, though a cube keeps a shear stress of about 1 GPa, and aged them: it put a vacancy (neutral, and +2) or a proton at each O, or a hydride beside each metal atom, relaxed, undid that and relaxed again, and kept any form that was over 0.04 eV lower with no O–O or metal–metal bond. A wider search can still find lower ones. A sputtered or ALD film isn't made so, and its structure may differ.", "known_errors": "Against PySCF's r²SCAN with all electrons in 11 small molecules, the gradients at In, Ga and Zn were on average 10 to 12% too small with the usual potentials, and 2 to 4% with semicore ones, which free the next s and p shells. With either they were about 4% too small at O, and 3% too large at H. In four cells of amorphous InGaZnO₄, semicore potentials raised In's by 10%, Ga's by 9% and Zn's by 4%. No value here is corrected for that. In five defects' cells with the usual potentials, a cutoff of 600 eV or four k-points moved an element's in r²SCAN by under 1% on average. No larger cell was tried, and no second code has repeated a film.", "lab_check": "Against seven measured couplings of Zn, Ga and O in crystalline oxides and hydroxides, r²SCAN's median miss was 20%, which misses our bar of 15%, LAK's 20% and HSE06's 18%. r²SCAN's were 20 to 26% too small at three Ga, 43% at the one Zn, and up to 17% too large at three O. With semicore potentials, which we tried afterwards, its median miss was 18%. We found none at In or H, or in a film.", "series": "Quadrupole couplings: added H atoms in amorphous Ga–Zn oxide (Ga:Zn = 1:1)", "cell": {"name": "cell 6, site 135", "atoms_with_no_defect": "Ga36 Zn36 O90", "side_Å": 12.66, "film's_density_g/cm³": 5.17}, "charge": "+1", "hydrogen_is": "a hydroxyl", "atoms_within_4_Å_of_the_defect_or_described_below,_by_their_numbers_in_this_cell,_xyz_in_Å": "H 162: 0.00 0.00 0.00; O 116: 0.65 -0.72 -0.07; O 113: 0.24 2.34 -0.57; Ga 28: 2.04 -0.61 1.19; O 88: -1.65 -0.21 1.94; Zn 38: 1.21 -1.27 -2.04; Ga 24: 1.73 1.68 -1.41; Zn 36: -0.62 -1.95 1.91; O 135: 1.15 0.52 -2.73; O 149: 2.85 0.98 -0.10; O 125: -1.27 -2.77 0.26; O 132: 1.20 -1.58 2.68; O 83: -2.22 -0.77 -2.38; Ga 22: -2.43 -2.08 -1.10; Zn 43: -1.57 2.84 -1.25; O 92: -2.67 2.29 0.19; O 110: 2.61 0.60 2.52; Ga 18: 0.65 3.56 0.76; Ga 3: 0.10 -3.63 -0.74; O 97: 0.29 -2.90 -2.38; Ga 21: -3.45 -0.47 1.57; O 94: 3.48 -1.52 0.73; Zn 46: -0.37 1.50 -3.57; Ga 16: -1.57 0.69 3.58; O 124: 0.17 1.23 3.80", "nuclei": [{"nucleus": "²H of atom 162", "is": "a hydroxyl's H", "neighbours_(and_how_many_O_each_metal_has)": "nearest O at 0.970 and 2.42 Å; its O has Ga at 1.88 Å (5 O), Zn at 2.12 Å (4 O)", "C_Q_MHz": {"r²SCAN": 0.286, "LAK": 0.286, "HSE06": 0.288}, "η": {"r²SCAN": 0.06, "LAK": 0.06, "HSE06": 0.06}}, {"nucleus": "¹⁷O of atom 116", "is": "a hydroxyl's O", "neighbours_(and_how_many_O_each_metal_has)": "Ga at 1.88 Å (5 O), Zn at 2.12 Å (4 O); H at 0.970 Å", "from_the_defect_Å": 0.97, "in_the_perfect_film": "Ga at 1.80 Å (4 O), Zn at 1.98 Å (4 O), Ga at 2.02 Å (5 O)", "moved_from_there_Å": 0.63, "in_the_perfect_film_in_r²SCAN": {"C_Q_MHz": 4.38, "η": 0.93}, "C_Q_MHz": {"r²SCAN": 6.95, "LAK": -7.01, "HSE06": 6.98}, "η": {"r²SCAN": 0.95, "LAK": 0.99, "HSE06": 0.95}}, {"nucleus": "⁷¹Ga of atom 24", "is": "the most changed metal within 4 Å", "neighbours": "O at 1.82, 1.84, 1.85 and 1.85 Å; nearest metal Ga at 2.94 Å", "from_the_defect_Å": 2.8, "in_the_perfect_film": "O at 1.85, 1.90, 1.91, 1.96 and 2.02 Å; nearest metal Zn at 2.83 Å", "moved_from_there_Å": 0.33, "in_the_perfect_film_in_r²SCAN": {"C_Q_MHz": -2.2, "η": 0.81}, "C_Q_MHz": {"r²SCAN": 4.8, "LAK": 4.7, "HSE06": 5.0}, "η": {"r²SCAN": 0.36, "LAK": 0.3, "HSE06": 0.37}}], "other_atoms_within_4_Å": {"columns": "the atom (and its neighbours), its distance from the defect in Å, C_Q in MHz in the perfect film in r²SCAN, the same here in r²SCAN, LAK and HSE06, and η here in r²SCAN", "rows": ["O 113 (Ga2Zn) 2.42 6.36 4.95 4.56 5.14 0.20", "Ga 28 (5 O, was 4 O) 2.44 27.8 19.3 19.4 20.0 0.62", "O 88 (Ga2Zn) 2.55 4.74 4.52 4.24 4.65 0.33", "Zn 38 (4 O) 2.69 -22.4 -25.9 -26.1 -26.8 0.98", "Zn 36 (4 O) 2.80 -14.0 -14.1 -14.4 -14.3 0.76", "O 135 (GaZn3) 3.01 2.72 2.53 2.33 2.64 0.62", "O 149 (Ga3Zn) 3.01 -3.10 -3.69 -3.54 -3.82 0.66", "O 125 (Ga2Zn2, was Ga2Zn) 3.06 3.66 2.27 2.14 2.34 0.76", "O 132 (Ga2Zn2) 3.33 1.98 1.97 1.91 2.03 0.21", "O 83 (Ga2Zn) 3.35 4.58 -4.38 -4.10 -4.57 0.94", "Ga 22 (4 O) 3.38 -17.3 21.2 21.3 22.1 0.57", "Zn 43 (4 O) 3.48 -9.7 -11.4 -11.5 -11.8 0.34", "O 92 (GaZn2) 3.52 3.93 3.83 3.56 3.94 0.93", "O 110 (Ga3) 3.68 5.59 5.32 5.00 5.52 0.51", "Ga 18 (4 O) 3.70 13.5 -12.3 -12.2 -12.7 0.95", "Ga 3 (4 O) 3.71 -15.9 -17.2 -17.3 -18.2 0.82", "O 97 (GaZn2) 3.76 5.12 5.09 4.80 5.26 0.48", "Ga 21 (4 O) 3.81 -20.7 -20.2 -20.1 -21.1 0.24", "O 94 (GaZn3) 3.87 -2.40 -2.79 -2.66 -2.95 0.47", "Zn 46 (4 O) 3.89 25.3 -22.9 -23.1 -23.9 0.91", "Ga 16 (4 O) 3.97 -8.7 -9.0 -8.9 -9.3 0.74", "O 124 (Ga2Zn) 4.00 5.63 5.53 5.17 5.73 0.37"]}, "run_times": ["r²SCAN ground state, with core levels and field gradients, in VASP, 2 runs (162 to 163 atoms): 495 to 529 s each on 16 vCPUs (AMD EPYC, Intel Xeon).", "LAK ground state, with core levels and field gradients, in VASP (163 atoms): 599 s on 16 vCPUs (AMD EPYC).", "HSE06 ground state, with core levels and field gradients, in VASP (163 atoms): 3,152 s on 16 vCPUs (AMD EPYC)."]}